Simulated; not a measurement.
{"material": "amorphous Si₅₃Al₄₇ oxide", "family": "silicate glasses and oxynitrides", "design": {"base": "Si", "second": "Al", "second_percent": 47, "third": null, "third_percent": 0, "fourth": null, "fourth_percent": 0, "nitrogen": 0}, "nominal_atomic_percent": {"Al": 17.0, "O": 63.83, "Si": 19.17}, "method": "One cell of this glass, which learned potentials quenched from the melt and DFT then relaxed. One cell's values scatter about the glass's. Springs kept the hot anions from pairing. So fast a quench leaves more disorder than a real glass has, and the composition may really crystallise or unmix. VASP then calculated the cells in r²SCAN+rVV10 at one k-point, without spin. A cell counts as relaxed if no force is over 0.15 eV/Å. A learned potential proposes how the ions follow a strain or a field, and directions in which it slides are pinned. That can leave one cell's modulus a fifth too high. The moduli are Voigt's averages, an upper bound. Neighbours are counted within 1.32 times the cation's usual distance to its three nearest anions, and their means are over the cations. The mean bond length averages each kind of bond's median. The formation energy is from the elements' crystals and molecules, whose runs had their own cutoff and k-meshes, with no correction. The electrons' responses are plain r²SCAN's. The spectrum is of independent electrons on a finer mesh, with the empty bands raised by HSE06's shift. Tauc's line is fitted where α is 30,000 to 200,000 per cm, and no gap is given where it ends well below the cells' lowest transitions. The index is at 633 nm, from ε∞ in a finite field, with that spectrum's dispersion.", "check_against_measurements": {"summary": "Against measurements on dense films and bulk glasses of oxides and oxynitrides, this method's mean error, and its root-mean-square error in a change, were: density 1% low and 5% (45 cases); Young's modulus 18% low and 21% (29 cases); index 1% high and 3% (34 cases); dielectric constant κ 3% low and 37% (76 cases); Tauc gap 13% low and 23% (31 cases, and 1 with no value). Over amorphous materials of all sorts, they were 1% high and 2% for 50 bond lengths, and 1% high and 13% for 53 coordination numbers. No formation energy or thermal conductivity was compared.", "properties": {"density": {"bar": "met", "least_change_taken_as_resolved": "12%"}, "Young's modulus": {"bar": "missed, with an error in a change of 21% (23% among films), against a bar of 11% and 64% for predicting no change", "least_change_taken_as_resolved": "26%"}, "refractive index": {"bar": "missed, with an error in a change of 4.1% among films, against a bar of 3.5% and 19% for predicting no change", "least_change_taken_as_resolved": "7%"}, "dielectric constant κ": {"bar": "missed, with an error in a change of 37% (45% among films), against a bar of 15% and 90% for predicting no change", "least_change_taken_as_resolved": "45%"}, "Tauc gap": {"bar": "missed, with an error in a change of 23%, against a bar of 9% and 39% for predicting no change", "least_change_taken_as_resolved": "26%"}, "mean bond length": {"bar": "missed, with an error in a change of 2.7% among films, against a bar of 2% and 22% for predicting no change", "least_change_taken_as_resolved": "4%"}, "mean coordination number": {"bar": "missed, with an error in a change of 13% (15% among films), against a bar of 10% and 69% for predicting no change", "least_change_taken_as_resolved": "17%"}}}, "atoms_in_the_cell": {"Al": 16, "O": 62, "Si": 19}, "density_g_per_cm3": 2.634, "youngs_modulus_gpa": 88.693, "mean_coordination": 4.171, "mean_bond_length_angstrom": 1.701, "formation_energy_ev_per_atom": -3.025, "bulk_modulus_gpa": 70.126, "shear_modulus_gpa": 34.398, "failures": [], "structure_from_the_learned_potential": {"cubic_cell_side_angstrom": 10.76, "positions_angstrom": {"Al": [[4.73, 5.042, 4.763], [7.175, 9.012, 8.5], [3.531, 1.284, 2.785], [5.148, 8.6, 0.036], [1.161, 7.764, 3.933], [10.553, 3.621, 7.56], [8.564, 4.672, 10.035], [10.0, 8.764, 1.951], [6.508, 7.739, 5.139], [7.568, 10.714, 5.902], [5.976, 9.795, 3.25], [9.646, 0.093, 8.277], [8.843, 0.77, 2.985], [1.763, 0.577, 6.887], [2.257, 7.761, 0.971], [9.868, 6.675, 8.405]], "O": [[8.843, 6.134, 0.189], [3.77, 7.93, 7.432], [8.194, 10.092, 7.443], [10.178, 7.408, 3.113], [2.669, 10.743, 5.46], [3.014, 2.515, 3.872], [1.877, 2.275, 6.407], [8.461, 7.759, 9.042], [6.943, 4.532, 9.622], [4.132, 7.601, 1.118], [8.381, 0.806, 0.908], [4.577, 3.65, 10.048], [9.058, 2.475, 2.91], [8.956, 3.357, 0.47], [0.82, 9.391, 4.241], [7.532, 10.388, 2.644], [1.662, 6.158, 1.05], [0.547, 2.331, 8.517], [6.442, 7.443, 10.58], [0.083, 1.633, 0.241], [9.552, 4.844, 8.595], [9.726, 2.713, 6.278], [2.856, 3.829, 1.307], [2.612, 1.954, 10.229], [5.252, 6.504, 5.698], [0.405, 7.343, 9.292], [0.284, 4.121, 2.068], [10.036, 7.026, 6.737], [8.895, 0.544, 4.847], [2.65, 10.4, 8.077], [10.723, 9.956, 9.31], [8.911, 1.461, 9.158], [10.219, 10.468, 2.505], [4.366, 1.919, 5.921], [1.47, 6.712, 5.195], [10.015, 5.394, 4.765], [6.764, 9.492, 4.936], [2.579, 7.818, 2.861], [4.886, 10.201, 6.698], [7.357, 9.965, 10.002], [3.397, 4.396, 5.659], [0.968, 4.048, 10.346], [4.986, 5.724, 8.315], [5.71, 3.291, 7.676], [7.806, 6.946, 4.319], [0.786, 4.839, 6.885], [0.442, 1.291, 4.315], [10.712, 0.347, 6.781], [0.556, 8.603, 0.852], [5.818, 9.751, 1.265], [6.436, 7.886, 7.221], [2.156, 0.251, 2.505], [4.421, 1.792, 1.376], [5.274, 8.168, 3.52], [4.748, 0.232, 3.885], [8.466, 8.662, 1.011], [5.98, 3.843, 5.05], [6.803, 1.466, 6.083], [2.453, 8.683, 10.203], [8.671, 5.099, 2.617], [4.385, 5.761, 3.217], [5.041, 9.322, 9.157]], "Si": [[0.246, 5.996, 5.945], [3.7, 2.807, 0.355], [4.217, 0.286, 5.482], [7.429, 10.152, 0.86], [3.956, 9.486, 7.928], [1.463, 4.609, 1.035], [5.05, 6.947, 7.286], [1.105, 2.459, 9.997], [5.549, 4.296, 8.931], [2.952, 2.897, 5.416], [8.028, 7.451, 10.613], [0.836, 8.744, 9.91], [9.263, 1.746, 10.677], [10.156, 1.376, 5.555], [5.869, 2.728, 6.184], [4.151, 7.251, 2.748], [9.474, 3.785, 2.127], [0.888, 10.752, 3.425], [9.098, 6.208, 3.741]]}}, "structure_relaxed_by_dft": {"cubic_cell_side_angstrom": 10.726, "positions_angstrom": {"Al": [[4.715, 5.022, 4.736], [7.138, 8.994, 8.469], [3.542, 1.283, 2.774], [5.132, 8.56, 0.037], [1.156, 7.744, 3.924], [10.518, 3.604, 7.543], [8.553, 4.659, 10.012], [9.97, 8.75, 1.954], [6.485, 7.713, 5.133], [7.554, 10.669, 5.871], [5.947, 9.755, 3.244], [9.607, 0.109, 8.246], [8.802, 0.776, 2.965], [1.747, 0.583, 6.88], [2.252, 7.735, 0.963], [9.819, 6.66, 8.372]], "O": [[8.854, 6.122, 0.188], [3.74, 7.9, 7.401], [8.163, 10.071, 7.42], [10.149, 7.389, 3.108], [2.645, 10.706, 5.448], [3.01, 2.511, 3.854], [1.856, 2.271, 6.381], [8.417, 7.733, 9.007], [6.933, 4.514, 9.612], [4.113, 7.567, 1.108], [8.336, 0.816, 0.915], [4.552, 3.635, 10.0], [9.01, 2.478, 2.925], [8.938, 3.35, 0.482], [0.809, 9.373, 4.204], [7.502, 10.349, 2.642], [1.656, 6.133, 1.044], [0.55, 2.301, 8.488], [6.423, 7.399, 10.586], [0.08, 1.606, 0.25], [9.525, 4.827, 8.564], [9.68, 2.709, 6.261], [2.851, 3.8, 1.311], [2.614, 1.923, 10.207], [5.23, 6.477, 5.673], [0.399, 7.327, 9.246], [0.285, 4.097, 2.08], [9.994, 6.996, 6.702], [8.873, 0.535, 4.816], [2.637, 10.374, 8.064], [10.678, 9.94, 9.281], [8.872, 1.481, 9.124], [10.187, 10.46, 2.473], [4.346, 1.918, 5.913], [1.483, 6.707, 5.194], [10.008, 5.362, 4.735], [6.74, 9.455, 4.917], [2.567, 7.795, 2.851], [4.868, 10.167, 6.682], [7.328, 9.936, 9.973], [3.388, 4.392, 5.649], [0.962, 4.014, 10.319], [4.982, 5.714, 8.302], [5.72, 3.289, 7.645], [7.782, 6.919, 4.317], [0.796, 4.81, 6.866], [0.447, 1.31, 4.287], [10.669, 0.347, 6.749], [0.552, 8.571, 0.847], [5.78, 9.716, 1.269], [6.411, 7.866, 7.187], [2.163, 0.261, 2.472], [4.451, 1.79, 1.377], [5.25, 8.133, 3.515], [4.729, 0.233, 3.876], [8.443, 8.64, 1.014], [5.964, 3.823, 5.007], [6.779, 1.446, 6.046], [2.448, 8.664, 10.163], [8.631, 5.098, 2.598], [4.366, 5.722, 3.187], [5.04, 9.266, 9.121]], "Si": [[0.26, 5.97, 5.926], [3.705, 2.788, 0.356], [4.195, 0.286, 5.469], [7.392, 10.12, 0.864], [3.937, 9.452, 7.907], [1.459, 4.584, 1.04], [5.026, 6.922, 7.257], [1.107, 2.425, 9.972], [5.544, 4.286, 8.906], [2.937, 2.897, 5.398], [8.008, 7.426, 10.588], [0.828, 8.725, 9.874], [9.227, 1.744, 10.648], [10.123, 1.381, 5.524], [5.858, 2.718, 6.155], [4.134, 7.217, 2.735], [9.436, 3.777, 2.131], [0.889, 0.013, 3.392], [9.073, 6.19, 3.732]]}}, "run_times": ["melt and quench on the learned potential PET-MAD-S 1.6, 6 runs (97 to 102 atoms): 3,425 to 6,563 s each on 4 vCPUs (AMD EPYC, Intel Xeon).", "r²SCAN+rVV10 relaxation in VASP, 6 runs (97 to 102 atoms): 187 to 408 s each on 16 vCPUs (AMD EPYC, Intel Xeon).", "r²SCAN response to a field in VASP, 4 runs (97 to 102 atoms): 554 to 1,628 s each on 16 vCPUs (AMD EPYC, Intel Xeon).", "r²SCAN+rVV10 force constants in VASP, 4 runs (97 to 102 atoms): 451 to 645 s each on 16 vCPUs (AMD EPYC, Intel Xeon).", "r²SCAN+rVV10 elastic constants in VASP, 6 runs (97 to 102 atoms): 602 to 938 s each on 16 vCPUs (AMD EPYC, Intel Xeon).", "HSE06 levels in VASP, 4 runs (97 to 102 atoms): 114 to 128 s each on 16 vCPUs (AMD EPYC, Intel Xeon).", "r²SCAN optical spectrum in VASP, 4 runs (97 to 102 atoms): 346 to 693 s each on 16 vCPUs (AMD EPYC, Intel Xeon).", "r²SCAN response to a field in VASP (again, by damped steps, as the Born charges had missed their sum rule), 3 runs (97 to 102 atoms): 1,626 to 2,547 s each on 16 vCPUs (AMD EPYC)."]}